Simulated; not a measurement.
{"formula": "Fe7B3", "space_group": "P6_3mc", "property": "magnetic moments under pressure", "method": {"name": "r²SCAN, from cells of slightly less and more volume with the shape and atoms relaxed, at 0 K", "program": "dft", "known_error": "In our tests of r²SCAN on three strongly magnetic metals, the net moment's fall with pressure was within 12% of the measured one in two of them, but three times too small in YFe₂, and in 29 crystals whose d ln m/d ln V was 1 or more, another meta-GGA found no magnetic order in half, and typically differed by a factor of two in the rest."}, "notes": ["The remaining notes are on the crystal's structure and ground state.", "r²SCAN puts the magnetic metals Cr, Fe and Co too low in energy beside many of their compounds, so one that has been made can seem unstable, most of all where that element is among its competing phases.", "r²SCAN can give a metal moments that are too large, or that the real one lacks, and can choose the wrong order."], "structure": {"cell": {"a": 7.194, "c": 4.269}, "sites": [["Fe", "2b", "1/3", "2/3", 0], ["Fe", "6c", 0.1269, 0.8731, 0.232], ["Fe", "6c", 0.4574, 0.5426, 0.4878], ["B", "6c", 0.1873, 0.8127, 0.7801]], "relaxed_in": "r²SCAN", "starting_structure": "a guess, made by putting other elements into another crystal's structure, and relaxing or resizing it with learned potentials"}, "values": {"log_moment_slope_with_log_volume": 0.74, "hydrostatic_bulk_modulus_GPa": 215}, "ground_state": {"method": "r²SCAN", "program": "dft", "energy_above_hull_meV_per_atom": 67, "magnetic_order": "ferromagnetic"}, "notes_on_the_results": {"notes": ["With 2% less and more volume (steps of 0.02 in ln V), and the shape and atoms relaxed, in the same magnetic order, the pressure changes by +4.45 and −4.14 GPa, which is a bulk modulus of 215 GPa. Each 1% of volume changes a by 0.34% and c by 0.32%.", "The integral of the spin density's size, which is 1.88 μB per atom, changes by −1.53% when squeezed and by +1.42% when stretched, so d ln m/d ln V is 0.74. The net moment changes by −0.210 and +0.184 μB per formula unit."]}, "run_times": {"this_property": ["r²SCAN relaxation in a fixed cell, 5 runs (20 atoms, 588 k-points, spin-polarised): from 38 s (2 steps) to 68 s (4 steps) on 16 vCPUs (AMD EPYC), summing to 4.4 min."]}}